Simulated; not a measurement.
{"material": "amorphous Si₀.₆Be₀.₄O₁.₆ on GaN", "family": "amorphous insulators on GaN and silicon carbide", "design": {"channel": "GaN", "host": "Si", "guest": "Be", "share": 0.4, "nitrogen": 0}, "what": "one periodic stack of amorphous Si₀.₆Be₀.₄O₁.₆ and GaN(0001), with two interfaces", "formula": "Be20Ga120H18N120O89Si30", "method": "Quenched from the melt with the learned potential PET-MAD, and partly relaxed in r²SCAN with the channel's inner planes held. The barriers use this stack's line-up, HSE06 edges for the channel, and dielectric-dependent PBE0 edges for the vibrating glass. The channel is two mirrored halves, whose backs are capped with hydrogen and face each other across a gap.", "check_against_measurements": {"summary": "Barriers for holes were compared with 18 photoemission values from three groups, mostly of simple oxides on GaN. A change of insulator within one group's values was 0.63 eV off, against 1.03 eV for predicting no change, but among the metal oxides alone it was hardly better than predicting no change. Barriers for electrons failed the same check (1.6 eV off, no better than no change), and oxynitrides, the interface's own dipole and the other properties are unchecked.", "properties": {"barrier for holes": {"bar": "missed, with an error in a change of 0.63 eV, where 0.5 was allowed and predicting no change gives 1.03", "least_change_taken_as_resolved": "0.65 eV"}}, "failed": {"barrier for electrons": "an error in a change of 1.63 eV, against a bar of 0.50 and 1.60 for predicting no change"}}, "known_limit": "Against 12 measured cases on GaN and SiC, ten of this method's conduction edges were within about 0.8 eV, as often high as low. MgO's was about 3 eV too low, and that of an oxide of Al and Ti 1.5 eV too high. So a change in the barrier for electrons between insulators was no better than predicting none.", "caveats": ["By our own rule, a cell is partly crystallised if its cations' strongest Bragg peak is over half a perfect crystal's. Glassy ones have 0.15 to 0.4 of it, and some lie between.", "The hybrid's gaps of these glasses can miss those of real films by about 2 eV either way. Silica's is 9.9 eV against a measured 8.9 (Afanas'ev and Stesmans, 2000), and MgO's barriers on GaN are 2.3 eV for holes and 0.1 for electrons, against a measured 1.2 and 2.8 (Supardan and colleagues, 2019)."], "against_photoemission": "This very pair wasn't compared. In the check's SiO₂ on GaN, the barrier for holes is within 0.1 eV of the median of 2 series of measurements (whose values span 1.2 eV). This design may miss by another amount.", "quench_ps": 13.8, "partly_crystallised": false, "strongest_bragg_peak_of_the_cations": 0.193, "barriers_ev": {"electrons": 4.261, "holes": 1.85}, "r2scan_gap_at_one_k_point_ev": 2.218, "largest_force_left_ev_angstrom": 0.056, "structure_from_learned_potential": {"lattice_angstrom": [[9.567, 5.524, 0.0], [-9.567, 5.524, 0.0], [0.0, 0.0, 47.475]], "sites_fractional": [["Ga", 0.9997, 0.4935, 0.5887], ["Ga", 0.1685, 0.8289, 0.5887], ["Ga", 0.0042, 0.0, 0.5889], ["Ga", 0.1681, 0.3335, 0.5877], ["Ga", 0.3345, 0.66, 0.5899], ["Ga", 0.3306, 0.1602, 0.5915], ["Ga", 0.5068, 0.4983, 0.5926], ["Ga", 0.6738, 0.8279, 0.5894], ["Ga", 0.5003, 0.993, 0.5914], ["Ga", 0.6658, 0.326, 0.5906], ["Ga", 0.8368, 0.6623, 0.593], ["Ga", 0.833, 0.1581, 0.592], ["N", 0.1678, 0.6604, 0.576], ["N", 0.3355, 0.9963, 0.5773], ["N", 0.1687, 0.1664, 0.5766], ["N", 0.3415, 0.4989, 0.577], ["N", 0.5032, 0.8269, 0.578], ["N", 0.4979, 0.3273, 0.5785], ["N", 0.6724, 0.6602, 0.5772], ["N", 0.8378, 0.998, 0.5758], ["N", 0.6665, 0.1577, 0.5779], ["N", 0.8328, 0.4946, 0.5776], ["N", 0.0017, 0.8312, 0.5778], ["N", 0.9949, 0.3261, 0.5767], ["Ga", 0.167, 0.6657, 0.5355], ["Ga", 0.3342, 0.0002, 0.5363], ["Ga", 0.1672, 0.1664, 0.5357], ["Ga", 0.3357, 0.5007, 0.5361], ["Ga", 0.5006, 0.8328, 0.5365], ["Ga", 0.4995, 0.3329, 0.537], ["Ga", 0.6675, 0.6653, 0.5365], ["Ga", 0.8339, 0.0004, 0.5357], ["Ga", 0.6669, 0.1652, 0.5367], ["Ga", 0.8329, 0.4996, 0.5364], ["Ga", 0.9992, 0.8324, 0.5363], ["Ga", 0.9982, 0.3317, 0.5358], ["N", 0.0, 0.5, 0.5228], ["N", 0.1667, 0.8333, 0.5228], ["N", 0.0, 0.0, 0.5228], ["N", 0.1667, 0.3333, 0.5228], ["N", 0.3333, 0.6667, 0.5228], ["N", 0.3333, 0.1667, 0.5228], ["N", 0.5, 0.5, 0.5228], ["N", 0.6667, 0.8333, 0.5228], ["N", 0.5, 0.0, 0.5228], ["N", 0.6667, 0.3333, 0.5228], ["N", 0.8333, 0.6667, 0.5228], ["N", 0.8333, 0.1667, 0.5228], ["Ga", 0.0, 0.5, 0.4816], ["Ga", 0.1667, 0.8333, 0.4816], ["Ga", 0.0, 0.0, 0.4816], ["Ga", 0.1667, 0.3333, 0.4816], ["Ga", 0.3333, 0.6667, 0.4816], ["Ga", 0.3333, 0.1667, 0.4816], ["Ga", 0.5, 0.5, 0.4816], ["Ga", 0.6667, 0.8333, 0.4816], ["Ga", 0.5, 0.0, 0.4816], ["Ga", 0.6667, 0.3333, 0.4816], ["Ga", 0.8333, 0.6667, 0.4816], ["Ga", 0.8333, 0.1667, 0.4816], ["N", 0.1667, 0.6667, 0.4681], ["N", 0.3333, 1.0, 0.4681], ["N", 0.1667, 0.1667, 0.4681], ["N", 0.3333, 0.5, 0.4681], ["N", 0.5, 0.8333, 0.4681], ["N", 0.5, 0.3333, 0.4681], ["N", 0.6667, 0.6667, 0.4681], ["N", 0.8333, 1.0, 0.4681], ["N", 0.6667, 0.1667, 0.4681], ["N", 0.8333, 0.5, 0.4681], ["N", 0.0, 0.8333, 0.4681], ["N", 1.0, 0.3333, 0.4681], ["Ga", 0.1667, 0.6667, 0.4269], ["Ga", 0.3333, 1.0, 0.4269], ["Ga", 0.1667, 0.1667, 0.4269], ["Ga", 0.3333, 0.5, 0.4269], ["Ga", 0.5, 0.8333, 0.4269], ["Ga", 0.5, 0.3333, 0.4269], ["Ga", 0.6667, 0.6667, 0.4269], ["Ga", 0.8333, 1.0, 0.4269], ["Ga", 0.6667, 0.1667, 0.4269], ["Ga", 0.8333, 0.5, 0.4269], ["Ga", 0.0, 0.8333, 0.4269], ["Ga", 1.0, 0.3333, 0.4269], ["N", 0.0, 0.5, 0.4134], ["N", 0.1667, 0.8333, 0.4134], ["N", 0.0, 0.0, 0.4134], ["N", 0.1667, 0.3333, 0.4134], ["N", 0.3333, 0.6667, 0.4134], ["N", 0.3333, 0.1667, 0.4134], ["N", 0.5, 0.5, 0.4134], ["N", 0.6667, 0.8333, 0.4134], ["N", 0.5, 0.0, 0.4134], ["N", 0.6667, 0.3333, 0.4134], ["N", 0.8333, 0.6667, 0.4134], ["N", 0.8333, 0.1667, 0.4134], ["Ga", 0.0, 0.5, 0.3722], ["Ga", 0.1667, 0.8333, 0.3722], ["Ga", 0.0, 0.0, 0.3722], ["Ga", 0.1667, 0.3333, 0.3722], ["Ga", 0.3333, 0.6667, 0.3722], ["Ga", 0.3333, 0.1667, 0.3722], ["Ga", 0.5, 0.5, 0.3722], ["Ga", 0.6667, 0.8333, 0.3722], ["Ga", 0.5, 0.0, 0.3722], ["Ga", 0.6667, 0.3333, 0.3722], ["Ga", 0.8333, 0.6667, 0.3722], ["Ga", 0.8333, 0.1667, 0.3722], ["N", 0.1667, 0.6667, 0.3587], ["N", 0.3333, 1.0, 0.3587], ["N", 0.1667, 0.1667, 0.3587], ["N", 0.3333, 0.5, 0.3587], ["N", 0.5, 0.8333, 0.3587], ["N", 0.5, 0.3333, 0.3587], ["N", 0.6667, 0.6667, 0.3587], ["N", 0.8333, 1.0, 0.3587], ["N", 0.6667, 0.1667, 0.3587], ["N", 0.8333, 0.5, 0.3587], ["N", 0.0, 0.8333, 0.3587], ["N", 1.0, 0.3333, 0.3587], ["H", 0.3333, 1.0, 0.3372], ["H", 0.1667, 0.1667, 0.3372], ["H", 0.3333, 0.5, 0.3372], ["H", 0.5, 0.8333, 0.3372], ["H", 0.6667, 0.6667, 0.3372], ["H", 0.6667, 0.1667, 0.3372], ["H", 0.8333, 0.5, 0.3372], ["H", 0.0, 0.8333, 0.3372], ["H", 1.0, 0.3333, 0.3372], ["Ga", 0.9986, 0.505, 0.0009], ["Ga", 0.1675, 0.8324, 0.0009], ["Ga", 0.0031, 0.0022, 0.0005], ["Ga", 0.1658, 0.3397, 0.9983], ["Ga", 0.329, 0.667, 0.0033], ["Ga", 0.3326, 0.1614, 0.9995], ["Ga", 0.5012, 0.4977, 0.9986], ["Ga", 0.6683, 0.8322, 0.9996], ["Ga", 0.4995, 0.9935, 0.0004], ["Ga", 0.6573, 0.3208, 0.0022], ["Ga", 0.8352, 0.6697, 0.0007], ["Ga", 0.8384, 0.1716, 0.9987], ["N", 0.161, 0.667, 0.0164], ["N", 0.3349, 0.9985, 0.0142], ["N", 0.1695, 0.1717, 0.0121], ["N", 0.3362, 0.5, 0.0125], ["N", 0.5031, 0.8315, 0.0139], ["N", 0.4943, 0.3302, 0.0139], ["N", 0.6662, 0.6643, 0.0131], ["N", 0.8358, 0.0021, 0.0124], ["N", 0.6684, 0.1612, 0.0137], ["N", 0.8242, 0.4952, 0.0127], ["N", 0.0006, 0.835, 0.014], ["N", 0.0009, 0.339, 0.0137], ["Ga", 0.1655, 0.6668, 0.056], ["Ga", 0.3336, 0.9998, 0.0549], ["Ga", 0.1677, 0.1681, 0.054], ["Ga", 0.3338, 0.4991, 0.0542], ["Ga", 0.501, 0.8337, 0.0549], ["Ga", 0.4986, 0.3331, 0.0548], ["Ga", 0.6663, 0.6661, 0.0544], ["Ga", 0.8337, 0.0006, 0.0541], ["Ga", 0.6674, 0.1655, 0.0548], ["Ga", 0.8324, 0.4995, 0.0546], ["Ga", 0.0005, 0.8337, 0.0549], ["Ga", 0.0004, 0.3342, 0.0545], ["N", 0.0, 0.5, 0.0682], ["N", 0.1667, 0.8333, 0.0682], ["N", 0.0, 0.0, 0.0682], ["N", 0.1667, 0.3333, 0.0682], ["N", 0.3333, 0.6667, 0.0682], ["N", 0.3333, 0.1667, 0.0682], ["N", 0.5, 0.5, 0.0682], ["N", 0.6667, 0.8333, 0.0682], ["N", 0.5, 0.0, 0.0682], ["N", 0.6667, 0.3333, 0.0682], ["N", 0.8333, 0.6667, 0.0682], ["N", 0.8333, 0.1667, 0.0682], ["Ga", 0.0, 0.5, 0.1094], ["Ga", 0.1667, 0.8333, 0.1094], ["Ga", 0.0, 0.0, 0.1094], ["Ga", 0.1667, 0.3333, 0.1094], ["Ga", 0.3333, 0.6667, 0.1094], ["Ga", 0.3333, 0.1667, 0.1094], ["Ga", 0.5, 0.5, 0.1094], ["Ga", 0.6667, 0.8333, 0.1094], ["Ga", 0.5, 0.0, 0.1094], ["Ga", 0.6667, 0.3333, 0.1094], ["Ga", 0.8333, 0.6667, 0.1094], ["Ga", 0.8333, 0.1667, 0.1094], ["N", 0.1667, 0.6667, 0.1229], ["N", 0.3333, 1.0, 0.1229], ["N", 0.1667, 0.1667, 0.1229], ["N", 0.3333, 0.5, 0.1229], ["N", 0.5, 0.8333, 0.1229], ["N", 0.5, 0.3333, 0.1229], ["N", 0.6667, 0.6667, 0.1229], ["N", 0.8333, 1.0, 0.1229], ["N", 0.6667, 0.1667, 0.1229], ["N", 0.8333, 0.5, 0.1229], ["N", 0.0, 0.8333, 0.1229], ["N", 1.0, 0.3333, 0.1229], ["Ga", 0.1667, 0.6667, 0.1641], ["Ga", 0.3333, 1.0, 0.1641], ["Ga", 0.1667, 0.1667, 0.1641], ["Ga", 0.3333, 0.5, 0.1641], ["Ga", 0.5, 0.8333, 0.1641], ["Ga", 0.5, 0.3333, 0.1641], ["Ga", 0.6667, 0.6667, 0.1641], ["Ga", 0.8333, 1.0, 0.1641], ["Ga", 0.6667, 0.1667, 0.1641], ["Ga", 0.8333, 0.5, 0.1641], ["Ga", 0.0, 0.8333, 0.1641], ["Ga", 1.0, 0.3333, 0.1641], ["N", 0.0, 0.5, 0.1776], ["N", 0.1667, 0.8333, 0.1776], ["N", 0.0, 0.0, 0.1776], ["N", 0.1667, 0.3333, 0.1776], ["N", 0.3333, 0.6667, 0.1776], ["N", 0.3333, 0.1667, 0.1776], ["N", 0.5, 0.5, 0.1776], ["N", 0.6667, 0.8333, 0.1776], ["N", 0.5, 0.0, 0.1776], ["N", 0.6667, 0.3333, 0.1776], ["N", 0.8333, 0.6667, 0.1776], ["N", 0.8333, 0.1667, 0.1776], ["Ga", 0.0, 0.5, 0.2188], ["Ga", 0.1667, 0.8333, 0.2188], ["Ga", 0.0, 0.0, 0.2188], ["Ga", 0.1667, 0.3333, 0.2188], ["Ga", 0.3333, 0.6667, 0.2188], ["Ga", 0.3333, 0.1667, 0.2188], ["Ga", 0.5, 0.5, 0.2188], ["Ga", 0.6667, 0.8333, 0.2188], ["Ga", 0.5, 0.0, 0.2188], ["Ga", 0.6667, 0.3333, 0.2188], ["Ga", 0.8333, 0.6667, 0.2188], ["Ga", 0.8333, 0.1667, 0.2188], ["N", 0.1667, 0.6667, 0.2323], ["N", 0.3333, 1.0, 0.2323], ["N", 0.1667, 0.1667, 0.2323], ["N", 0.3333, 0.5, 0.2323], ["N", 0.5, 0.8333, 0.2323], ["N", 0.5, 0.3333, 0.2323], ["N", 0.6667, 0.6667, 0.2323], ["N", 0.8333, 1.0, 0.2323], ["N", 0.6667, 0.1667, 0.2323], ["N", 0.8333, 0.5, 0.2323], ["N", 0.0, 0.8333, 0.2323], ["N", 1.0, 0.3333, 0.2323], ["H", 0.3333, 1.0, 0.2538], ["H", 0.1667, 0.1667, 0.2538], ["H", 0.3333, 0.5, 0.2538], ["H", 0.5, 0.8333, 0.2538], ["H", 0.6667, 0.6667, 0.2538], ["H", 0.6667, 0.1667, 0.2538], ["H", 0.8333, 0.5, 0.2538], ["H", 0.0, 0.8333, 0.2538], ["H", 1.0, 0.3333, 0.2538], ["O", 0.5766, 0.2784, 0.8677], ["Be", 0.7263, 0.9894, 0.6938], ["O", 0.5808, 0.9419, 0.752], ["Be", 0.8167, 0.2203, 0.7936], ["O", 0.1893, 0.2314, 0.6658], ["Be", 0.1426, 0.5767, 0.8452], ["O", 0.1644, 0.3701, 0.6244], ["Si", 0.0981, 0.919, 0.7073], ["O", 0.9444, 0.7851, 0.8324], ["O", 0.0219, 0.1712, 0.9219], ["O", 0.9272, 0.8161, 0.7066], ["Be", 0.4733, 0.3759, 0.7645], ["Si", 0.4593, 0.1298, 0.8806], ["O", 0.5144, 0.1284, 0.6689], ["Si", 0.0226, 0.6564, 0.6424], ["Si", 0.8865, 0.5831, 0.9429], ["Be", 0.5365, 0.584, 0.9363], ["O", 0.0375, 0.9958, 0.8681], ["O", 0.1643, 0.8368, 0.9617], ["Si", 0.6787, 0.8683, 0.7513], ["O", 0.3327, 0.8397, 0.6712], ["O", 0.6388, 0.3236, 0.8131], ["Si", 0.8427, 0.9823, 0.6401], ["O", 0.5469, 0.5251, 0.6299], ["Si", 0.2523, 0.3724, 0.6851], ["Si", 0.9774, 0.4354, 0.7544], ["O", 0.5927, 0.7162, 0.7635], ["Si", 0.8009, 0.2633, 0.7063], ["Be", 0.8531, 0.6328, 0.8272], ["O", 0.8673, 0.5847, 0.7963], ["O", 0.2033, 0.6517, 0.9225], ["O", 0.4183, 0.9107, 0.7982], ["Be", 0.4571, 0.6237, 0.7784], ["O", 0.143, 0.0469, 0.7303], ["O", 0.2994, 0.6478, 0.6301], ["Si", 0.5596, 0.2538, 0.7438], ["O", 0.7401, 0.4529, 0.937], ["O", 0.7857, 0.3165, 0.6755], ["O", 0.179, 0.8539, 0.8751], ["O", 0.45, 0.6532, 0.9355], ["Be", 0.1782, 0.9739, 0.9504], ["O", 0.2769, 0.7311, 0.8398], ["Si", 0.1019, 0.3731, 0.8008], ["O", 0.1538, 0.7373, 0.7949], ["O", 0.6833, 0.6632, 0.6783], ["O", 0.6306, 0.3969, 0.7629], ["O", 0.0617, 0.662, 0.6743], ["Si", 0.7243, 0.8128, 0.8994], ["Be", 0.3094, 0.6337, 0.9402], ["Be", 0.2579, 0.2082, 0.728], ["O", 0.2179, 0.3393, 0.8136], ["O", 0.0092, 0.5926, 0.7528], ["Si", 0.0116, 0.6944, 0.7778], ["O", 0.0808, 0.0811, 0.7829], ["Be", 0.3057, 0.7958, 0.6387], ["O", 0.886, 0.65, 0.6299], ["Si", 0.166, 0.9862, 0.8821], ["O", 0.4973, 0.9946, 0.9614], ["Be", 0.5732, 0.8102, 0.937], ["O", 0.233, 0.3215, 0.7168], ["O", 0.4189, 0.2633, 0.7372], ["O", 0.0093, 0.0205, 0.6307], ["Si", 0.553, 0.0084, 0.7797], ["O", 0.6637, 0.2966, 0.6275], ["O", 0.994, 0.3941, 0.9201], ["O", 0.3249, 0.1066, 0.9599], ["O", 0.3846, 0.2397, 0.7929], ["Si", 0.9089, 0.8908, 0.8472], ["O", 0.8382, 0.9474, 0.6738], ["O", 0.3481, 0.6488, 0.7922], ["O", 0.578, 0.2619, 0.9654], ["O", 0.1493, 0.3663, 0.9605], ["Be", 0.7532, 0.4266, 0.7874], ["O", 0.9529, 0.2126, 0.7999], ["O", 0.8697, 0.2017, 0.961], ["O", 0.8783, 0.9785, 0.8238], ["Be", 0.1959, 0.7712, 0.6892], ["O", 0.0801, 0.4731, 0.821], ["Si", 0.0069, 0.2879, 0.9415], ["O", 0.9695, 0.6266, 0.9135], ["Si", 0.6403, 0.2863, 0.6606], ["O", 0.6819, 0.8199, 0.9612], ["Be", 0.1658, 0.6992, 0.9529], ["O", 0.136, 0.9807, 0.6749], ["Si", 0.0602, 0.5493, 0.9052], ["Si", 0.3715, 0.3633, 0.8088], ["Be", 0.7735, 0.7647, 0.9448], ["Be", 0.5089, 0.2196, 0.7961], ["O", 0.1633, 0.7883, 0.627], ["Be", 0.6056, 0.4011, 0.951], ["Si", 0.2987, 0.75, 0.8052], ["O", 0.6858, 0.089, 0.7991], ["O", 0.0298, 0.5117, 0.6302], ["Si", 0.1686, 0.4944, 0.6416], ["O", 0.8678, 0.89, 0.9208], ["O", 0.2806, 0.116, 0.6283], ["O", 0.936, 0.3798, 0.7228], ["O", 0.4529, 0.9351, 0.6286], ["O", 0.7119, 0.8568, 0.7172], ["O", 0.4879, 0.1329, 0.9151], ["O", 0.6543, 0.2382, 0.7215], ["Si", 0.4874, 0.973, 0.6631], ["O", 0.7359, 0.8382, 0.6253], ["O", 0.4706, 0.4054, 0.8362], ["Si", 0.7888, 0.805, 0.6939], ["O", 0.1019, 0.4146, 0.7677], ["O", 0.8534, 0.6967, 0.9605], ["O", 0.6726, 0.6661, 0.918], ["O", 0.4456, 0.9959, 0.8651], ["O", 0.0473, 0.008, 0.962], ["O", 0.1847, 0.845, 0.7145], ["O", 0.605, 0.946, 0.6741], ["Si", 0.6103, 0.3893, 0.8426], ["Si", 0.0131, 0.0275, 0.9293], ["O", 0.8086, 0.1258, 0.708], ["O", 0.8326, 0.1155, 0.6299], ["Si", 0.9331, 0.0513, 0.7936], ["O", 0.0098, 0.8262, 0.7656], ["O", 0.6305, 0.8774, 0.9083], ["O", 0.2841, 0.6832, 0.9681], ["O", 0.527, 0.479, 0.9595], ["O", 0.9992, 0.5682, 0.9641], ["O", 0.3114, 0.1306, 0.8776], ["O", 0.7698, 0.8183, 0.8677], ["O", 0.4156, 0.48, 0.6782], ["O", 0.5163, 0.1326, 0.769], ["O", 0.1749, 0.4611, 0.6745], ["Si", 0.5615, 0.5176, 0.6634], ["Be", 0.0822, 0.9811, 0.7615], ["Si", 0.1624, 0.0921, 0.6505], ["O", 0.8393, 0.3484, 0.7759], ["Si", 0.4738, 0.1159, 0.9485], ["O", 0.5966, 0.3966, 0.6722], ["O", 0.436, 0.4718, 0.7817], ["O", 0.7441, 0.535, 0.8476], ["Be", 0.3068, 0.8591, 0.8609], ["O", 0.0781, 0.5371, 0.8732], ["O", 0.135, 0.9954, 0.9172], ["O", 0.8212, 0.9713, 0.7683]]}, "structure_after_r2scan": {"lattice_angstrom": [[9.567, 5.524, 0.0], [-9.567, 5.524, 0.0], [0.0, 0.0, 47.475]], "sites_fractional": [["Ga", 0.9991, 0.4976, 0.5891], ["Ga", 0.1676, 0.8327, 0.5887], ["Ga", 0.0033, 0.0045, 0.5897], ["Ga", 0.1675, 0.3379, 0.5882], ["Ga", 0.3342, 0.6644, 0.5904], ["Ga", 0.3296, 0.1641, 0.5919], ["Ga", 0.5065, 0.5032, 0.5934], ["Ga", 0.6738, 0.8321, 0.5902], ["Ga", 0.4995, 0.9971, 0.5915], ["Ga", 0.6653, 0.3305, 0.5907], ["Ga", 0.8365, 0.6661, 0.5928], ["Ga", 0.8322, 0.1628, 0.5919], ["N", 0.1674, 0.664, 0.5762], ["N", 0.3348, 0.0003, 0.5774], ["N", 0.1676, 0.1703, 0.5769], ["N", 0.3413, 0.5032, 0.5773], ["N", 0.5031, 0.8309, 0.5783], ["N", 0.4971, 0.3319, 0.5789], ["N", 0.6721, 0.6646, 0.5776], ["N", 0.8375, 0.0019, 0.5761], ["N", 0.6656, 0.162, 0.578], ["N", 0.833, 0.4985, 0.5775], ["N", 0.0012, 0.8361, 0.5779], ["N", 0.9944, 0.3303, 0.5767], ["Ga", 0.167, 0.666, 0.5356], ["Ga", 0.3342, 0.0008, 0.5364], ["Ga", 0.1669, 0.1669, 0.536], ["Ga", 0.3359, 0.5013, 0.5364], ["Ga", 0.5006, 0.8331, 0.5367], ["Ga", 0.4992, 0.3336, 0.5372], ["Ga", 0.6674, 0.6659, 0.5368], ["Ga", 0.834, 0.0007, 0.5359], ["Ga", 0.6667, 0.1658, 0.5368], ["Ga", 0.8331, 0.5001, 0.5365], ["Ga", 0.9992, 0.8333, 0.5364], ["Ga", 0.9982, 0.3323, 0.5359], ["N", 0.0, 0.5, 0.5228], ["N", 0.1667, 0.8333, 0.5228], ["N", 0.0, 0.0, 0.5228], ["N", 0.1667, 0.3333, 0.5228], ["N", 0.3333, 0.6667, 0.5228], ["N", 0.3333, 0.1667, 0.5228], ["N", 0.5, 0.5, 0.5228], ["N", 0.6667, 0.8333, 0.5228], ["N", 0.5, 0.0, 0.5228], ["N", 0.6667, 0.3333, 0.5228], ["N", 0.8333, 0.6667, 0.5228], ["N", 0.8333, 0.1667, 0.5228], ["Ga", 0.0, 0.5, 0.4816], ["Ga", 0.1667, 0.8333, 0.4816], ["Ga", 0.0, 0.0, 0.4816], ["Ga", 0.1667, 0.3333, 0.4816], ["Ga", 0.3333, 0.6667, 0.4816], ["Ga", 0.3333, 0.1667, 0.4816], ["Ga", 0.5, 0.5, 0.4816], ["Ga", 0.6667, 0.8333, 0.4816], ["Ga", 0.5, 0.0, 0.4816], ["Ga", 0.6667, 0.3333, 0.4816], ["Ga", 0.8333, 0.6667, 0.4816], ["Ga", 0.8333, 0.1667, 0.4816], ["N", 0.1667, 0.6667, 0.4681], ["N", 0.3333, 1.0, 0.4681], ["N", 0.1667, 0.1667, 0.4681], ["N", 0.3333, 0.5, 0.4681], ["N", 0.5, 0.8333, 0.4681], ["N", 0.5, 0.3333, 0.4681], ["N", 0.6667, 0.6667, 0.4681], ["N", 0.8333, 1.0, 0.4681], ["N", 0.6667, 0.1667, 0.4681], ["N", 0.8333, 0.5, 0.4681], ["N", 0.0, 0.8333, 0.4681], ["N", 1.0, 0.3333, 0.4681], ["Ga", 0.1667, 0.6667, 0.4269], ["Ga", 0.3333, 1.0, 0.4269], ["Ga", 0.1667, 0.1667, 0.4269], ["Ga", 0.3333, 0.5, 0.4269], ["Ga", 0.5, 0.8333, 0.4269], ["Ga", 0.5, 0.3333, 0.4269], ["Ga", 0.6667, 0.6667, 0.4269], ["Ga", 0.8333, 1.0, 0.4269], ["Ga", 0.6667, 0.1667, 0.4269], ["Ga", 0.8333, 0.5, 0.4269], ["Ga", 0.0, 0.8333, 0.4269], ["Ga", 1.0, 0.3333, 0.4269], ["N", 0.0, 0.5, 0.4134], ["N", 0.1667, 0.8333, 0.4134], ["N", 0.0, 0.0, 0.4134], ["N", 0.1667, 0.3333, 0.4134], ["N", 0.3333, 0.6667, 0.4134], ["N", 0.3333, 0.1667, 0.4134], ["N", 0.5, 0.5, 0.4134], ["N", 0.6667, 0.8333, 0.4134], ["N", 0.5, 0.0, 0.4134], ["N", 0.6667, 0.3333, 0.4134], ["N", 0.8333, 0.6667, 0.4134], ["N", 0.8333, 0.1667, 0.4134], ["Ga", 0.0, 0.5, 0.3722], ["Ga", 0.1667, 0.8333, 0.3722], ["Ga", 0.0, 0.0, 0.3722], ["Ga", 0.1667, 0.3333, 0.3722], ["Ga", 0.3333, 0.6667, 0.3722], ["Ga", 0.3333, 0.1667, 0.3722], ["Ga", 0.5, 0.5, 0.3722], ["Ga", 0.6667, 0.8333, 0.3722], ["Ga", 0.5, 0.0, 0.3722], ["Ga", 0.6667, 0.3333, 0.3722], ["Ga", 0.8333, 0.6667, 0.3722], ["Ga", 0.8333, 0.1667, 0.3722], ["N", 0.1667, 0.6667, 0.3587], ["N", 0.3333, 1.0, 0.3587], ["N", 0.1667, 0.1667, 0.3587], ["N", 0.3333, 0.5, 0.3587], ["N", 0.5, 0.8333, 0.3587], ["N", 0.5, 0.3333, 0.3587], ["N", 0.6667, 0.6667, 0.3587], ["N", 0.8333, 1.0, 0.3587], ["N", 0.6667, 0.1667, 0.3587], ["N", 0.8333, 0.5, 0.3587], ["N", 0.0, 0.8333, 0.3587], ["N", 1.0, 0.3333, 0.3587], ["H", 0.3333, 1.0, 0.3372], ["H", 0.1667, 0.1667, 0.3372], ["H", 0.3333, 0.5, 0.3372], ["H", 0.5, 0.8333, 0.3372], ["H", 0.6667, 0.6667, 0.3372], ["H", 0.6667, 0.1667, 0.3372], ["H", 0.8333, 0.5, 0.3372], ["H", 0.0, 0.8333, 0.3372], ["H", 1.0, 0.3333, 0.3372], ["Ga", 0.9976, 0.5068, 0.0008], ["Ga", 0.1666, 0.8347, 0.0008], ["Ga", 0.0016, 0.0037, 0.0008], ["Ga", 0.1642, 0.3412, 0.9982], ["Ga", 0.3279, 0.6687, 0.0029], ["Ga", 0.3315, 0.1637, 0.9998], ["Ga", 0.5008, 0.4991, 0.9983], ["Ga", 0.6663, 0.8331, 0.9997], ["Ga", 0.4979, 0.9954, 0.9999], ["Ga", 0.6566, 0.3225, 0.0023], ["Ga", 0.834, 0.6714, 0.0007], ["Ga", 0.8372, 0.1739, 0.9988], ["N", 0.1603, 0.6687, 0.0161], ["N", 0.334, 0.0004, 0.0142], ["N", 0.1685, 0.1735, 0.0123], ["N", 0.3356, 0.5018, 0.0122], ["N", 0.5017, 0.8336, 0.0138], ["N", 0.4937, 0.332, 0.014], ["N", 0.6653, 0.6657, 0.0133], ["N", 0.8343, 0.0036, 0.0124], ["N", 0.6669, 0.1623, 0.0137], ["N", 0.8235, 0.4969, 0.0127], ["N", 0.9996, 0.8364, 0.0141], ["N", 0.0001, 0.3409, 0.0139], ["Ga", 0.1654, 0.667, 0.0558], ["Ga", 0.3336, 0.9999, 0.0548], ["Ga", 0.1676, 0.1684, 0.0541], ["Ga", 0.3338, 0.4994, 0.054], ["Ga", 0.5008, 0.8341, 0.0548], ["Ga", 0.4984, 0.3333, 0.0548], ["Ga", 0.6661, 0.6661, 0.0544], ["Ga", 0.8334, 0.0008, 0.0541], ["Ga", 0.6671, 0.1655, 0.0547], ["Ga", 0.8323, 0.4998, 0.0545], ["Ga", 0.0004, 0.8337, 0.0549], ["Ga", 0.0002, 0.3345, 0.0545], ["N", 0.0, 0.5, 0.0682], ["N", 0.1667, 0.8333, 0.0682], ["N", 0.0, 0.0, 0.0682], ["N", 0.1667, 0.3333, 0.0682], ["N", 0.3333, 0.6667, 0.0682], ["N", 0.3333, 0.1667, 0.0682], ["N", 0.5, 0.5, 0.0682], ["N", 0.6667, 0.8333, 0.0682], ["N", 0.5, 0.0, 0.0682], ["N", 0.6667, 0.3333, 0.0682], ["N", 0.8333, 0.6667, 0.0682], ["N", 0.8333, 0.1667, 0.0682], ["Ga", 0.0, 0.5, 0.1094], ["Ga", 0.1667, 0.8333, 0.1094], ["Ga", 0.0, 0.0, 0.1094], ["Ga", 0.1667, 0.3333, 0.1094], ["Ga", 0.3333, 0.6667, 0.1094], ["Ga", 0.3333, 0.1667, 0.1094], ["Ga", 0.5, 0.5, 0.1094], ["Ga", 0.6667, 0.8333, 0.1094], ["Ga", 0.5, 0.0, 0.1094], ["Ga", 0.6667, 0.3333, 0.1094], ["Ga", 0.8333, 0.6667, 0.1094], ["Ga", 0.8333, 0.1667, 0.1094], ["N", 0.1667, 0.6667, 0.1229], ["N", 0.3333, 1.0, 0.1229], ["N", 0.1667, 0.1667, 0.1229], ["N", 0.3333, 0.5, 0.1229], ["N", 0.5, 0.8333, 0.1229], ["N", 0.5, 0.3333, 0.1229], ["N", 0.6667, 0.6667, 0.1229], ["N", 0.8333, 1.0, 0.1229], ["N", 0.6667, 0.1667, 0.1229], ["N", 0.8333, 0.5, 0.1229], ["N", 0.0, 0.8333, 0.1229], ["N", 1.0, 0.3333, 0.1229], ["Ga", 0.1667, 0.6667, 0.1641], ["Ga", 0.3333, 1.0, 0.1641], ["Ga", 0.1667, 0.1667, 0.1641], ["Ga", 0.3333, 0.5, 0.1641], ["Ga", 0.5, 0.8333, 0.1641], ["Ga", 0.5, 0.3333, 0.1641], ["Ga", 0.6667, 0.6667, 0.1641], ["Ga", 0.8333, 1.0, 0.1641], ["Ga", 0.6667, 0.1667, 0.1641], ["Ga", 0.8333, 0.5, 0.1641], ["Ga", 0.0, 0.8333, 0.1641], ["Ga", 1.0, 0.3333, 0.1641], ["N", 0.0, 0.5, 0.1776], ["N", 0.1667, 0.8333, 0.1776], ["N", 0.0, 0.0, 0.1776], ["N", 0.1667, 0.3333, 0.1776], ["N", 0.3333, 0.6667, 0.1776], ["N", 0.3333, 0.1667, 0.1776], ["N", 0.5, 0.5, 0.1776], ["N", 0.6667, 0.8333, 0.1776], ["N", 0.5, 0.0, 0.1776], ["N", 0.6667, 0.3333, 0.1776], ["N", 0.8333, 0.6667, 0.1776], ["N", 0.8333, 0.1667, 0.1776], ["Ga", 0.0, 0.5, 0.2188], ["Ga", 0.1667, 0.8333, 0.2188], ["Ga", 0.0, 0.0, 0.2188], ["Ga", 0.1667, 0.3333, 0.2188], ["Ga", 0.3333, 0.6667, 0.2188], ["Ga", 0.3333, 0.1667, 0.2188], ["Ga", 0.5, 0.5, 0.2188], ["Ga", 0.6667, 0.8333, 0.2188], ["Ga", 0.5, 0.0, 0.2188], ["Ga", 0.6667, 0.3333, 0.2188], ["Ga", 0.8333, 0.6667, 0.2188], ["Ga", 0.8333, 0.1667, 0.2188], ["N", 0.1667, 0.6667, 0.2323], ["N", 0.3333, 1.0, 0.2323], ["N", 0.1667, 0.1667, 0.2323], ["N", 0.3333, 0.5, 0.2323], ["N", 0.5, 0.8333, 0.2323], ["N", 0.5, 0.3333, 0.2323], ["N", 0.6667, 0.6667, 0.2323], ["N", 0.8333, 1.0, 0.2323], ["N", 0.6667, 0.1667, 0.2323], ["N", 0.8333, 0.5, 0.2323], ["N", 0.0, 0.8333, 0.2323], ["N", 1.0, 0.3333, 0.2323], ["H", 0.3333, 1.0, 0.2538], ["H", 0.1667, 0.1667, 0.2538], ["H", 0.3333, 0.5, 0.2538], ["H", 0.5, 0.8333, 0.2538], ["H", 0.6667, 0.6667, 0.2538], ["H", 0.6667, 0.1667, 0.2538], ["H", 0.8333, 0.5, 0.2538], ["H", 0.0, 0.8333, 0.2538], ["H", 1.0, 0.3333, 0.2538], ["O", 0.5704, 0.2989, 0.8675], ["Be", 0.7198, 0.006, 0.6954], ["O", 0.5716, 0.9569, 0.7534], ["Be", 0.8082, 0.2424, 0.7949], ["O", 0.1963, 0.2507, 0.6658], ["Be", 0.139, 0.5962, 0.8452], ["O", 0.161, 0.3809, 0.6244], ["Si", 0.097, 0.9387, 0.7087], ["O", 0.9434, 0.8051, 0.8331], ["O", 0.0158, 0.1757, 0.9224], ["O", 0.9253, 0.8379, 0.7083], ["Be", 0.496, 0.4361, 0.7593], ["Si", 0.4582, 0.1487, 0.8806], ["O", 0.5077, 0.1426, 0.6683], ["Si", 0.02, 0.6663, 0.6427], ["Si", 0.8866, 0.5887, 0.9431], ["Be", 0.5326, 0.5818, 0.9352], ["O", 0.0362, 0.0126, 0.8694], ["O", 0.1629, 0.8429, 0.9616], ["Si", 0.6694, 0.883, 0.7528], ["O", 0.328, 0.8541, 0.6713], ["O", 0.6275, 0.3468, 0.8125], ["Si", 0.8409, 0.9951, 0.641], ["O", 0.5414, 0.5407, 0.6308], ["Si", 0.2519, 0.3889, 0.6858], ["Si", 0.9676, 0.4561, 0.7551], ["O", 0.5846, 0.7271, 0.7637], ["Si", 0.7905, 0.2784, 0.7077], ["Be", 0.8467, 0.6537, 0.8278], ["O", 0.8606, 0.6072, 0.797], ["O", 0.2021, 0.6579, 0.9225], ["O", 0.4088, 0.9329, 0.7985], ["Be", 0.4506, 0.6378, 0.7799], ["O", 0.1464, 0.0679, 0.7316], ["O", 0.2978, 0.6581, 0.6305], ["Si", 0.5552, 0.2783, 0.745], ["O", 0.7418, 0.4569, 0.937], ["O", 0.7788, 0.327, 0.6761], ["O", 0.1792, 0.87, 0.876], ["O", 0.4428, 0.6471, 0.9347], ["Be", 0.1763, 0.9807, 0.9505], ["O", 0.2727, 0.7506, 0.84], ["Si", 0.0941, 0.3932, 0.8009], ["O", 0.1474, 0.7541, 0.7951], ["O", 0.6827, 0.681, 0.6795], ["O", 0.6353, 0.4298, 0.7616], ["O", 0.058, 0.6754, 0.6747], ["Si", 0.72, 0.82, 0.8997], ["Be", 0.306, 0.6352, 0.94], ["Be", 0.2549, 0.2307, 0.7299], ["O", 0.2115, 0.3611, 0.8131], ["O", 0.9987, 0.6131, 0.7532], ["Si", 0.0052, 0.7155, 0.7785], ["O", 0.0728, 0.1069, 0.7822], ["Be", 0.3037, 0.8062, 0.6391], ["O", 0.8834, 0.6585, 0.6298], ["Si", 0.1649, 0.0014, 0.8828], ["O", 0.4943, 0.0003, 0.961], ["Be", 0.564, 0.8051, 0.9372], ["O", 0.2246, 0.3376, 0.7174], ["O", 0.4189, 0.2969, 0.7384], ["O", 0.0084, 0.0352, 0.6316], ["Si", 0.5451, 0.0298, 0.7805], ["O", 0.6636, 0.3139, 0.6278], ["O", 0.9936, 0.4017, 0.92], ["O", 0.3235, 0.1131, 0.9601], ["O", 0.3576, 0.2304, 0.7992], ["Si", 0.9089, 0.9111, 0.848], ["O", 0.834, 0.9646, 0.6749], ["O", 0.3468, 0.6715, 0.7927], ["O", 0.5791, 0.2668, 0.9656], ["O", 0.1455, 0.3707, 0.9607], ["Be", 0.7466, 0.4502, 0.788], ["O", 0.9437, 0.2332, 0.8004], ["O", 0.866, 0.211, 0.9613], ["O", 0.8806, 0.0028, 0.8252], ["Be", 0.191, 0.7875, 0.6896], ["O", 0.0739, 0.4951, 0.8208], ["Si", 0.0033, 0.2943, 0.9415], ["O", 0.9692, 0.6352, 0.9138], ["Si", 0.6362, 0.3007, 0.6608], ["O", 0.6731, 0.8157, 0.9615], ["Be", 0.1674, 0.7068, 0.9529], ["O", 0.1326, 0.9977, 0.6761], ["Si", 0.0588, 0.5572, 0.9051], ["Si", 0.36, 0.3704, 0.8089], ["Be", 0.7684, 0.766, 0.9448], ["Be", 0.4912, 0.2301, 0.7985], ["O", 0.1611, 0.7971, 0.6271], ["Be", 0.6066, 0.404, 0.9506], ["Si", 0.2936, 0.7704, 0.8054], ["O", 0.6762, 0.1115, 0.8002], ["O", 0.0275, 0.5216, 0.6306], ["Si", 0.1664, 0.505, 0.6418], ["O", 0.8628, 0.8955, 0.9215], ["O", 0.277, 0.1244, 0.6287], ["O", 0.9246, 0.3989, 0.7237], ["O", 0.4513, 0.9449, 0.6288], ["O", 0.7067, 0.8742, 0.7186], ["O", 0.4882, 0.1489, 0.9152], ["O", 0.6428, 0.2555, 0.722], ["Si", 0.4829, 0.9871, 0.6633], ["O", 0.736, 0.8501, 0.6262], ["O", 0.4632, 0.4292, 0.8362], ["Si", 0.7858, 0.8237, 0.6954], ["O", 0.093, 0.4352, 0.7678], ["O", 0.8498, 0.6998, 0.9605], ["O", 0.6705, 0.6707, 0.9175], ["O", 0.4452, 0.0153, 0.865], ["O", 0.0435, 0.0125, 0.9624], ["O", 0.1815, 0.8617, 0.715], ["O", 0.6004, 0.9621, 0.6752], ["Si", 0.6015, 0.4114, 0.8425], ["Si", 0.0083, 0.0326, 0.9299], ["O", 0.7984, 0.1411, 0.7104], ["O", 0.8288, 0.126, 0.63], ["Si", 0.9267, 0.0732, 0.7945], ["O", 0.0071, 0.8498, 0.7667], ["O", 0.6227, 0.8791, 0.9093], ["O", 0.2883, 0.6925, 0.9677], ["O", 0.5276, 0.4813, 0.9592], ["O", 0.0, 0.5748, 0.9643], ["O", 0.309, 0.1476, 0.8788], ["O", 0.7683, 0.8357, 0.868], ["O", 0.4162, 0.4986, 0.68], ["O", 0.5099, 0.1567, 0.7698], ["O", 0.1727, 0.4745, 0.6746], ["Si", 0.5605, 0.5354, 0.6644], ["Be", 0.0799, 0.0043, 0.7626], ["Si", 0.1623, 0.1073, 0.6512], ["O", 0.8307, 0.3695, 0.7769], ["Si", 0.4725, 0.1231, 0.9483], ["O", 0.5953, 0.4133, 0.6724], ["O", 0.4297, 0.4824, 0.7818], ["O", 0.7364, 0.5562, 0.8479], ["Be", 0.3064, 0.878, 0.861], ["O", 0.076, 0.5476, 0.873], ["O", 0.1325, 0.0045, 0.9179], ["O", 0.8086, 0.9851, 0.7705]]}, "definitions": "The barrier for holes is the channel's valence edge less the insulator's, and that for electrons is the insulator's conduction edge less the channel's. By our own rule, the glass's valence edge passes over one filled level for every 20 anions, which in oxides usually puts it 0.2 to 0.7 eV under the highest, and with nitrogen can put it further. Its conduction edge passes over up to as many empty levels that are spread over fewer than ten atoms.", "run_times": ["r²SCAN and HSE06 on the channel's crystal (4 atoms): 11 s on 16 vCPUs (Intel Xeon).", "melt, quench and vibrations of the glass with PET-MAD, 6 runs (125 atoms): 1,884 to 1,982 s each on 4 vCPUs (AMD EPYC).", "r²SCAN relaxation of the glass in the DFT code, 6 runs (125 atoms): 118 to 364 s each on 16 vCPUs (AMD EPYC).", "levels of the glass in the DFT code, once with HSE06 and twice with dielectric-dependent PBE0, 6 runs (125 atoms): 246 to 397 s each on 16 vCPUs (AMD EPYC, Intel Xeon).", "melt and quench of the insulator on the channel with PET-MAD, 10 runs (307 atoms): 826 to 3,410 s each on 16 vCPUs (AMD EPYC, Intel Xeon).", "r²SCAN relaxation of the stack in the DFT code, 10 runs (397 atoms): 290 to 1,645 s each on 16 vCPUs (AMD EPYC, Intel Xeon)."]}